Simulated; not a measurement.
{"formula": "Na8CmO6", "space_group": "P-1", "property": "relaxed structure and formation energy", "method": {"name": "r²SCAN", "program": "dft", "known_error": "On compounds of Pa to Cm in our tests, with or without rVV10, it missed over 50 measured formation enthalpies by 0.07 to 0.08 eV per atom and 147 volumes by 2.2% on average."}, "notes": ["DFT took every step of the relaxation. No distortion of lower symmetry was looked for, except any that an order of spins or orbitals brings, so the crystal may be unstable against one.", "The values with spin–orbit coupling rest on a further run, with no atom moved and the spins started along c. All the others leave it out. With Pa to Cm we haven't tested the coupling's effect on the formation energy against measurement, and it can differ much between functionals and between programs.", "The hull is built from a list of measured and predicted phases of these elements, in the same method. Most of those were relaxed by a learned potential and then loosely by DFT, which in a few left the potential's cell as it was.", "In our tests the cohesive energies of Th to Cm missed by up to 1 eV per atom.", "The density takes Cm's mass number as 247.", "A label such as Na1 counts that element's sites, in the structure's order.", "The formation energy is relative to bcc Na, antiferromagnetic distorted double hcp Cm and O₂ molecules.", "Nearly all the compounds of Cm from which the hull is built are copies of like elements' compounds, so a missing competing phase is likelier than usual.", "A partly filled 5f shell has several states in r²SCAN, and a calculation can end in one that is up to 0.1 eV per atom above the lowest, with another gap and another ranking of the magnetic orders. An order of the 5f electrons can distort a crystal far more here than it really does: in our tests it strained a cubic one by 3.5%.", "The moments on curium are the spins alone, without the orbital moment, which opposes the spin and is usually as large or larger. The real moments on curium, and their order, may be quite different, or they may vanish.", "Curium has no stable isotope, so this crystal is radioactive.", "With spin–orbit coupling a gap in r²SCAN is usually too narrow, so it needn't be nearer the real one than the gap without.", "r²SCAN can choose the wrong magnetic order, or give one to a crystal that really has none."], "caution": "Some of these results are doubtful; see the notes after them.", "values": {"formation_energy_eV_per_atom": -1.727, "energy_above_hull_meV_per_atom": 30, "cohesive_energy_eV_per_atom": 3.69, "band_gap_eV": 0.4, "gap_is_direct": false, "least_direct_gap_eV": 0.44, "density_g_per_cm3": 4.29, "volume_Å3_per_atom": 13.61, "magnetic_order": "ferromagnetic", "kind_of_order_is_decided_in_this_method": true, "net_moment_μB_per_formula_unit": 6.0, "formation_energy_with_spin_orbit_eV_per_atom": -1.738, "band_gap_with_spin_orbit_eV": 0.27, "dimensions_of_bonding": 3, "is_polar": false, "nearest_neighbours_Å": {"Cm–O": 2.16, "Na–O": 2.25}, "neighbours": {"Na1, Na2 and Na4": "4 O at 2.25 to 2.43 Å [NaO₄, with angles of 89 to 131°]", "Na3": "6 O (5 at 2.43 to 2.69 and 1 at 3.08 Å) and 6 Na at 2.75 to 2.98 Å [NaO₆ octahedron, uneven bonds, angles 71 to 103°]", "Cm": "6 O (2 at 2.16, 2 at 2.38 and 2 at 2.39 Å) [CmO₆ octahedron, uneven bonds]", "O1": "1 Cm at 2.16 Å and 6 Na (5 at 2.26 to 2.61 and 1 at 3.08 Å)", "O2 and O3": "6 Na at 2.25 to 2.69 Å and 1 Cm at 2.38 to 2.39 Å"}, "shortest_distances_of_other_pairs_Å": {"Na–Na": 2.66, "Na–Cm": 3.1}, "lowest_mixture_of_other_formulas": [{"formula": "Na2O", "space_group": "Fm-3m", "share_of_atoms": 0.5, "formation_energy_eV_per_atom": -1.356, "structure_is_from": "the Materials Project"}, {"formula": "Na5CmO5", "space_group": "C2/m", "share_of_atoms": 0.367, "formation_energy_eV_per_atom": -1.922, "structure_is_by_analogy": true}, {"formula": "NaCmO2", "space_group": "I4_1/amd", "share_of_atoms": 0.133, "formation_energy_eV_per_atom": -2.804, "structure_is_by_analogy": true}], "energy_above_that_mixture_meV_per_atom": 30}, "structure": {"cell": {"a": 6.214, "b": 6.43, "c": 6.713, "alpha": 92.49, "beta": 115.31, "gamma": 117.87}, "sites": [["Na", "2i", 0.1538, 0.2448, 0.6543], ["Na", "2i", 0.2651, 0.5024, 0.3653], ["Na", "2i", 0.288, 0.6312, 0.974], ["Na", "2i", 0.4071, 0.903, 0.651], ["Cm", "1a", 0, 0, 0], ["O", "2i", 0.1126, 0.9002, 0.7647], ["O", "2i", 0.1521, 0.7732, 0.2313], ["O", "2i", 0.4606, 0.3669, 0.2212]], "relaxed_in": "r²SCAN", "before_relaxation": {"source": "a guess, made by putting other elements into another crystal's structure, with its cell estimated from like compounds, by learned potentials and a fit to DFT's volumes", "space_group": "R-3", "cell": {"a": 6.29, "c": 17.558}, "sites": [["Na", "6c", 0, 0, 0.3427], ["Na", "18f", 0.0219, 0.381, 0.881], ["Cm", "3a", 0, 0, 0], ["O", "18f", 0.0141, 0.3039, 0.0764]]}}, "notes_on_the_results": {"notes": ["The crystal's relaxation began in space group R-3 with 15 atoms in the primitive cell, and didn't keep that symmetry.", "Through their 4 O, Na1, Na2 and Na4 each share edges with 5 Na and 1 Cm, and corners with 10 Na (Na–O–Na 91 to 166°) and 2 Cm. Through its 6 O, Na3 shares edges with 9 Na and 3 Cm, and corners with 12 Na (Na–O–Na 115 to 166°). Through its 6 O, Cm shares edges with 12 Na, and corners with 12 Na.", "No other structure of this formula was found to lie lower.", "The starting structure's symmetry leaves electrons in a partly filled degenerate level, so strains that split it were tried too, and led to this state.", "Spin–orbit coupling, which the search of orders leaves out, splits an f shell's levels by itself, so the real crystal may gain nothing by distorting.", "The band gap is indirect, from Γ to a point near k = (−0.32, 0.15, 0.38). Both edges of the gap belong to the majority spin. The least direct gap within one spin lies at a point near k = (−0.32, 0.13, 0.36). r²SCAN puts the filled 5f levels of curium too high and the empty ones too low, so the real gap may be much wider than r²SCAN's, as it was by 1.5 to 2 eV in our tests of three dioxides. Here k is in the reciprocal axes of the conventional cell.", "Spin–orbit coupling changes the gap by at most a third, and on average narrows the direct gaps by under a third of the least one, so the bands are taken not to be inverted by it."]}, "run_times": {"relaxation_and_ground_state": ["r²SCAN single point, 2 runs (15 atoms, 4×4×4 k-mesh, spin-polarised): 26 s (light settings) and 31 s on 4 vCPUs (Intel Xeon).", "r²SCAN single point, 19 runs (spin-polarised): from 7 s (15 atoms, 60 k-points, light settings) to 12 min (60 atoms, 64 k-points, light settings) on 16 vCPUs, summing to 24 min.", "r²SCAN relaxation, 3 runs (spin-polarised): from 58 s (15 atoms, 6×6×6 k-mesh, 5 steps) to 13 min (30 atoms, 96 k-points, 14 steps) on 16 vCPUs, summing to 18 min.", "r²SCAN single point with band energies, 4 runs (15 atoms, spin-polarised): from 10 s (4×4×4 k-mesh, bands at 22 k-points) to 77 s (210 k-points, bands at 324 k-points) on 16 vCPUs, summing to 2.6 min.", "r²SCAN+SOC single point with band energies, 2 runs (15 atoms, 4×4×4 k-mesh): 1.9 min (bands at 22 k-points) and 2.4 min (with a search for the band edges over many further k-points) on 16 vCPUs.", "Together these used 13 vCPU-hours."]}}